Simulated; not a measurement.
{"formula": "Ag2HgSiSe3S", "space_group": "Cm", "property": "large polarons", "method": {"name": "r²SCAN+rVV10, by Fröhlich's model and Feynman's solution of it, from the band masses, the Born charges and the vibrations at Γ, with the response to a field in r²SCAN", "program": "dft", "known_error": "In our tests on six simple semiconductors and halides, the electrons' coupling lay within 20% of the value that follows from measurements in five (listed by Devreese, arXiv:cond-mat/0004497) and was half of it in CuCl (whose measured phonon we took from memory), and holes, edges of d or f bands and compounds of Pb, Bi or Po weren't tested."}, "notes": ["Spin–orbit coupling is left out. Where the edge is made of the p, d or f levels of Hg or Se, it can change a mass severalfold, and the other values change with the mass.", "Masses are in electron masses, at the polar phonons' energy from each band edge, and α is the Fröhlich coupling. The model leaves out short-range forces, which can trap a carrier whatever its α.", "Here k is in the reciprocal vectors of the cell that is given.", "The remaining notes are on the crystal's structure and ground state.", "r²SCAN+rVV10 puts Cu's and Ag's filled d levels too high, so such a compound's gap is typically 0.6 to 1.1 eV too narrow, and can close."], "caution": "Some of these results are doubtful; see the notes after them.", "values": {"electron_frohlich_coupling": null, "electron_polaron_binding_meV": null, "electron_polaron_mass_m_e": null, "hole_frohlich_coupling": null, "hole_polaron_binding_meV": null, "hole_polaron_mass_m_e": null, "mean_longitudinal_polar_phonon_meV": null}, "structure": {"cell": {"a": 8.233, "b": 8.092, "c": 7.083, "beta": 124.71}, "sites": [["Ag", "4b", 0, 0.2216, 0], ["Hg", "2a", 0.5828, 0, 0.5001], ["Si", "2a", 1.0372, 0, 0.4786], ["Se", "2a", 0.6978, 0, 0.2221], ["Se", "4b", 0.1248, 0.2211, 0.7218], ["S", "2a", 0.1646, 0, 0.2918]], "relaxed_in": "r²SCAN+rVV10", "starting_structure": "a calculated one from the Open Quantum Materials Database"}, "ground_state": {"method": "r²SCAN+rVV10", "program": "dft", "energy_above_hull_meV_per_atom": 42, "magnetic_order": "none"}, "notes_on_the_results": {"notes": ["A polar vibration is so soft that the coupling depends on small errors in the forces. The lowest polar one lies at 14 cm⁻¹, and its kinetic energy is 47% Ag, 35% Hg and 16% Se. Adding (2.5 meV)² to the square of each vibration's energy changes the coupling by more than our limit of 8%.", "ε∞ is 8.11 and ε₀ is 14.4, and 1/ε∞ − 1/ε₀, as a mean over directions, is 0.0521. The longitudinal polar modes that screen most lie between 2 and 49 meV. One mean stands for them only roughly. Of all this, only ε∞ counts as a value.", "Electrons, at Γ: the conductivity mass is 0.17, and α uses ⟨√m⟩² = 0.17. Summed over the polar modes, α is 0.79, and with a mean phonon of 13 meV the length √(ħ/2mω) is 40.8 Å. The polaron is bound by 10.5 meV, and its mass is 0.20. None of these numbers for the electrons counts as a value, since they rest on that soft vibration.", "Holes, at the zone-boundary point k = (1, 0, −0.5): the conductivity mass is 0.92, and α uses ⟨√m⟩² = 1.2. Summed over the polar modes, α is 1.94, and with a mean phonon of 13 meV the length √(ħ/2mω) is 15.8 Å. The polaron is bound by 26.2 meV, and its mass is 1.8. With the band's anisotropy, the coupling is taken to add to the polaron's mass as α = 3.07 would in a round band. By direction and band, the masses run from about 0.48 to 9.0 or more, so one mass stands for them only roughly. Another valley at Γ, 0.07 eV further from the gap, is left out. None of these numbers for the holes counts as a value, since they rest on that soft vibration.", "The lowest vibration at Γ, at 14 cm⁻¹, is too near zero to tell whether the crystal would distort.", "With so narrow a calculated gap, ε∞ and a light band's mass can be far off, and the polarons' values with them.", "The remaining notes are on the crystal's structure and ground state.", "The crystal's relaxation moved far from the starting structure."]}, "run_times": {"this_property": ["r²SCAN+rVV10 finite-difference Γ-point phonons with their ground state, 2 runs (8 atoms): 3.0 min (200 k-points) and 11 min (800 k-points) on 16 vCPUs (AMD EPYC).", "r²SCAN DFPT permittivity and Born charges with their ground state (8 atoms, 200 k-points, further k-points of its own for the field's response): 2.5 min on 16 vCPUs (Intel Xeon).", "r²SCAN+rVV10 single point with band energies, 2 runs (8 atoms, 128 k-points, bands at 105 k-points): 11 to 13 s each on 16 vCPUs (AMD EPYC).", "r²SCAN+rVV10 single point with band energies, 2 runs (8 atoms, 128 k-points, bands at 5 k-points): 18 s each on 4 vCPUs (AMD EPYC).", "Together these used 4.5 vCPU-hours."]}}